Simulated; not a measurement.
{"formula": "Cs2LiNiI6", "space_group": "P-3m1", "property": "electric field gradients and quadrupole couplings", "method": {"name": "r²SCAN+U+rVV10 (U = 2.4 eV on Ni)", "program": "our DFT code", "known_error": "In our tests on 74 crystals, none a known magnet or with a U, 83 quadrupole couplings lay typically 10% from the measured ones, but small ones can be far off, and in four salts with nearly degenerate d orbitals Fe's Mössbauer splittings were mostly 1.6 to 3 times too large."}, "notes": ["The gradients are for atoms at rest. Vzz is the tensor's principal value of largest size. A coupling is the size of eQVzz/h, for the isotope's tabulated quadrupole moment Q (Stone, IAEA, INDC(NDS)-0833, 2021).", "Spin–orbit coupling is left out, which can move the gradients at and beside I. In our tests it moved some heavy elements' by next to nothing, and Bi's in Bi₂Se₃ by over half.", "The gradient at Ni is less sure than the known error says. In our repeats of gradients over 0.3 × 10²¹ V/m² that passed our other checks, our DFT code's and VASP's sizes differed by over a quarter at 17 of 48 sites of Ni and 12 of 44 of Ir, against 4% of all others.", "The gradients are those of the magnetic state, whose order, uneven filling of the orbitals or slight distortion can give a site a gradient or an asymmetry that the structure's symmetry forbids. Where it makes a site's atoms differ, the largest is given. An NQR line leaves out the hyperfine field of that order, which would split it.", "The remaining notes are on the crystal's structure and ground state.", "r²SCAN+U+rVV10 can choose the wrong magnetic order, or give one to a crystal that really has none."], "caution": "Some of these results are doubtful; see the notes after them.", "structure": {"cell": {"a": 7.876, "c": 6.909}, "sites": [["Cs", "2d", "1/3", "2/3", 0.2495], ["Li", "1a", 0, 0, 0], ["Ni", "1b", 0, 0, 0.5], ["I", "6i", 0.1643, 0.8357, 0.7318]], "relaxed_in": "r²SCAN+U+rVV10 (U = 2.4 eV on Ni)", "starting_structure": "a calculated one from the Alexandria database"}, "values": {"sites": {"Cs": {"Vzz_1e21_V_per_m2": 3.68, "asymmetry": 0.0, "isotope": "133Cs", "quadrupole_coupling_size_MHz": 0.305, "highest_NQR_line_MHz": 0.065}, "Li": {"Vzz_1e21_V_per_m2": 0.01}, "Ni": {"Vzz_1e21_V_per_m2": 0.07, "asymmetry": 0.0, "isotope": "61Ni", "quadrupole_coupling_size_MHz": 0.28, "highest_NQR_line_MHz": 0.14}, "I": {"Vzz_1e21_V_per_m2": 39.9, "asymmetry": 0.05, "Vzz_axis": "towards a neighbouring Ni", "isotope": "127I", "quadrupole_coupling_size_MHz": 664, "highest_NQR_line_MHz": 199}}}, "ground_state": {"method": "r²SCAN+U+rVV10", "program": "our DFT code", "energy_above_hull_meV_per_atom": 50, "magnetic_order": "antiferromagnetic", "kind_of_order_is_decided_in_this_method": false}, "notes_on_the_results": {"notes": ["Among the atoms of I, Vzz lies along 3 different directions.", "By Löwdin's projections, I's p orbital along the axis of Vzz holds 1.65 electrons, and the two across it 1.85 each on average. These counts move charge from anions to cations, so they compare only between sites with like neighbours, and to about 0.03 electron. In our tests an imbalance of under 0.2 electron followed the gradient poorly.", "At Cs, Li and Ni, a coarser mesh of k-points may change the gradient by up to a quarter, or by 0.04 × 10²¹ V/m² where it is small.", "At Li the asymmetry comes out as 0.00, and 7Li's coupling and highest NQR line as 0.014 and 0.007 MHz. Only Vzz is given as a value, and it shows only that the gradient is near zero, since in a metal so small a one may be mostly the k-mesh's noise.", "The remaining notes are on the crystal's structure and ground state.", "The magnetic order is undecided, since the lowest states are too close to rank with confidence.", "The electrons with a U may settle in several states, and this is the lowest that a search found in this cell.", "The crystal comes out as a metal with its U, which suits insulators: a U favours moments, and an order of charges or orbitals that would open a gap can be missed.", "Spin–orbit coupling takes the ground state's density of states at the Fermi level from 0.36 to 0.62 per eV per atom. So large a change may come from a sharp peak, and is then unreliable."]}, "run_times": {"this_property": ["Our DFT code, r²SCAN+U+rVV10 single point with electric field gradients, 2 runs (20 atoms, spin-polarised): 61 s (196 k-points) and 1.8 min (320 k-points) on 16 vCPUs (Intel Xeon).", "Our DFT code, r²SCAN+U+rVV10 single point (20 atoms, 192 k-points, spin-polarised): 1.9 min on 16 vCPUs (Intel Xeon).", "Together these used 75 vCPU-minutes."]}}